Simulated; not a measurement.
{"formula": "BaB6", "space_group": "Pm-3m", "property": "an insulator's quasiparticle gap, as photoemission measures it", "method": {"name": "G₀W₀, starting from the crystal as relaxed in HSE06", "program": "dft", "settings": {"start": "HSE06"}, "as_run": ["G₀W₀ from HSE06, by the DFT code, on the structure that HSE06 relaxed in the DFT code, with the screening's full dependence on frequency and without spin–orbit coupling or phonons."], "by_quantity": ["band gap, least direct gap: G₀W₀ from HSE06"], "in_general": "One step of many-body perturbation theory corrects a starting functional's band edges for screened exchange and correlation. Excitons, phonons and spin–orbit coupling, which usually lower absorption edges, are left out. Started from r²SCAN it averaged 0.1 eV above 24 simple solids' measured gaps, and started from HSE06 0.3, scattering by 0.2. From r²SCAN, shallow filled d levels left gaps too narrow, by 1.4 eV in CuCl and 0.5 in ZnO, probably partly because our basis is incomplete. The DFT code calculates the quasiparticle levels. Our own scripts extrapolate them in plane waves and k-points, interpolate the corrections onto the crystal's denser bands, and for heavy atoms may estimate spin–orbit coupling from its effect in r²SCAN."}, "notes": ["G₀W₀ from HSE06, by the DFT code, on the structure that HSE06 relaxed in the DFT code, with the screening's full dependence on frequency and without spin–orbit coupling or phonons."], "structure": {"cell": {"a": 4.256}, "sites": [["Ba", "1a", 0, 0, 0], ["B", "6f", 0.206, 0.5, 0.5]], "relaxed_in": "HSE06", "starting_structure": "a measured one from the Crystallography Open Database"}, "values": {"band_gap_by_G₀W₀_from_HSE06_in_eV": 0.75, "least_direct_gap_by_G₀W₀_from_HSE06_in_eV": 0.75, "excess_of_the_least_direct_gap_over_the_band_gap_by_G₀W₀_from_HSE06_in_eV": 0}, "notes_on_the_results": {"notes": ["Band gap by G₀W₀: 0.75 eV, direct, at X.", "In HSE06, G₀W₀'s two edge states lie 0.40 eV apart. With bare exact exchange in place of HSE06's exchange and correlation they would lie 4.7 eV apart, so screening takes back 4.0 eV. The quasiparticles' weights Z are 0.80 at the top and 0.82 at the bottom.", "Convergence: 256 k-points, with the screening and the empty bands cut off at 100 eV, give an unconverged 0.56 eV. Extrapolating the mesh, from 128 and 256 points, changes that by 0.00 eV. Extrapolating the basis, by runs with harder PAW files and cutoffs of up to 400 eV on a coarser mesh, and by a remainder that is fitted to higher cutoffs in small cells, changes it by +0.19 eV. The numerical error is about ±0.05 eV, mostly from the basis."], "on_the_method": {"caveats": ["The numerical error is about ±0.05 eV, mostly from the basis."], "uncertainty_of_the_calculation": {"band gap": "0.05 eV"}}}, "run_times": {"this_calculation": ["G₀W₀@HSE06 quasiparticle energies with their ground state, 3 runs (7 atoms, 189 bands, 100 eV screening cutoff): from 30 s (2×2×2 k-mesh) to 8.1 min (256 k-points) on 4 vCPUs (Intel Xeon), summing to 11 min.", "G₀W₀@HSE06 quasiparticle energies with their ground state, 3 runs (7 atoms, 2×2×2 k-mesh): from 27 s (385 bands, 165 eV screening cutoff) to 4.2 min (748 bands, 260 eV screening cutoff) on 16 vCPUs, summing to 7.7 min.", "HSE06 ground state for G₀W₀, with its SCF unconverged (7 atoms, 2×2×2 k-mesh): 9 s on 4 vCPUs (Intel Xeon).", "HSE06 ground state for G₀W₀, with its SCF unconverged, 3 runs (7 atoms, 2×2×2 k-mesh): 6 to 21 s each on 16 vCPUs, summing to 35 s.", "r²SCAN single point with band energies, 5 runs (7 atoms): from 2 s (250 k-points, bands at 6 k-points) to 9 s (250 k-points, bands at 339 k-points) on 4 vCPUs (Intel Xeon), summing to 21 s.", "r²SCAN single point, 2 runs (7 atoms): 3 s (108 k-points) and 3 s (500 k-points) on 4 vCPUs (Intel Xeon).", "Together these used 3.0 vCPU-hours."]}}